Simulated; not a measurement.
{"series": "Cr in place of Al at the dislocations of AlAs", "what_changes": "the dislocation", "about": "These values are gathered from the members' own records, and the series may have further members that aren't given here. A pair of members is compared in the methods that have both. The methods disagree on it if two put it in opposite orders, each by more than any stated margin, and it's otherwise too close to tell if one is within that margin. Signs are counted likewise. A percentage is null where the mean size is within the margin. Agreement between methods doesn't show that they're right.", "quantities": [{"quantity": "the binding energy at the best place found, with the Fermi level at mid-gap unless a note says otherwise, in eV (positive for attraction)", "methods_and_checks": ["Plane-wave PAW DFT, on periodic arrays of dislocations 1 to 4 nm apart. r²SCAN relaxed the structures, and the other methods are single points. This kind of calculation missed its small check against measurements. In Si, r²SCAN binds neutral O 44% and neutral B 90% more strongly than measured, and neutral Au 53% more weakly, though measurements average over sites. A weaker check of sites, mostly against images of nitride alloys, passed with 9 of 10: in eight cases in GaN, AlN and diamond (four from one experiment) r²SCAN puts the solute on the observed side of the core, as its size alone would, and in GaN it picks the dislocation that gathers more Al, but not the one that gathers more Mg. Binding energies in other hosts, and the charge levels, are unchecked."], "members": [{"member": "90° Shockley partial (Al core; double period)", "note": "Its charge is +1 at the core and −1 in the perfect crystal. Its record lists doubts.", "r²SCAN": 1.23, "HSE06": 1.29, "dielectric-dependent r²SCAN hybrid": 1.25}, {"member": "90° Shockley partial (As core; double period)", "note": "Its charge is −1 at the core and −1 in the perfect crystal. Its record lists doubts.", "r²SCAN": 1.33, "HSE06": 1.32, "dielectric-dependent r²SCAN hybrid": 1.34}, {"member": "30° Shockley partial (Al core)", "note": "Its charge is +1 at the core and −1 in the perfect crystal. Its record lists doubts.", "r²SCAN": 0.82, "HSE06": 0.83, "dielectric-dependent r²SCAN hybrid": 0.84}, {"member": "30° Shockley partial (As core)", "note": "Its charge is −1 at the core and −1 in the perfect crystal. Its record lists doubts.", "r²SCAN": 1.11, "HSE06": 1.11, "dielectric-dependent r²SCAN hybrid": 1.13}, {"member": "perfect 60° dislocation (Al core)", "note": "Its charge is 0 at the core and −1 in the perfect crystal. The main value in HSE06 and the dielectric-dependent r²SCAN hybrid is for another structure at the core, which was relaxed with 5 μB, while r²SCAN's has 3.", "r²SCAN": 1.21, "HSE06": 1.24, "dielectric-dependent r²SCAN hybrid": 1.2}, {"member": "perfect 60° dislocation (As core)", "note": "Its charge is +2 at the core and −1 in the perfect crystal. Its record lists doubts.", "r²SCAN": 1.0, "HSE06": 1.08, "dielectric-dependent r²SCAN hybrid": 0.97}], "agreement": {"margin": 0.03, "all methods": {"on_each_member's_sign": {"agree": 6, "disagree": 0}, "on_each_pair's_order": {"agree": 12, "disagree": 0, "too_close_to_tell": 3}}, "HSE06 against r²SCAN": {"on_each_member's_sign": {"agree": 6, "disagree": 0}, "on_each_pair's_order": {"agree": 12, "disagree": 0, "too_close_to_tell": 3}, "mean_difference": 0.0283, "mean_absolute_difference_as_percent_of_the_mean_size": 2.8, "mean_absolute_difference_in_changes_between_members_as_percent_of_their_mean_size": 19.5}, "dielectric-dependent r²SCAN hybrid against r²SCAN": {"on_each_member's_sign": {"agree": 6, "disagree": 0}, "on_each_pair's_order": {"agree": 14, "disagree": 0, "too_close_to_tell": 1}, "mean_difference": 0.005, "mean_absolute_difference_as_percent_of_the_mean_size": 1.6, "mean_absolute_difference_in_changes_between_members_as_percent_of_their_mean_size": 10.5}}}]}